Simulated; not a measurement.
{"formula": "SrGaH5", "space_group": "Pnma", "property": "band gap under pressure", "method": {"name": "r²SCAN, from cells of slightly less and more volume with the shape and atoms relaxed, at 0 K", "program": "dft", "known_error": "In our tests of r²SCAN on nine mostly stiff crystals without moments, the gap's dE/d ln V was on average 1.0 eV from the measured one and its dE/dP 7 meV per GPa, though a soft crystal's error per GPa can be many times that."}, "notes": ["The remaining notes are on the crystal's structure and ground state.", "The gap in r²SCAN is typically 20 to 30% too narrow, by our tests."], "structure": {"cell": {"a": 8.53, "b": 4.708, "c": 8.775}, "sites": [["Sr", "4c", 0.0065, 0.25, 0.1839], ["Ga", "4c", 0.1647, 0.25, 0.5835], ["H", "4c", 0.023, 0.25, 0.9118], ["H", "4c", 0.2159, 0.25, 0.41], ["H", "4c", 0.479, 0.25, 0.9028], ["H", "8d", 0.2253, 0.5235, 0.6691]], "relaxed_in": "r²SCAN", "starting_structure": "a calculated one from the Materials Project"}, "values": {"gap_slope_with_pressure_meV_per_GPa": 52.1, "gap_slope_with_log_volume_eV": -1.39, "least_direct_gap_slope_with_log_volume_eV": -1.86, "hydrostatic_bulk_modulus_GPa": 26.7}, "ground_state": {"method": "r²SCAN", "program": "dft", "energy_above_hull_meV_per_atom": 24, "band_gap_eV": 3.92, "magnetic_order": "none"}, "notes_on_the_results": {"notes": ["With 2% less and more volume (steps of 0.02 in ln V), and the shape and atoms relaxed, the pressure changes by +0.56 and −0.51 GPa, which is a bulk modulus of 26.7 GPa. Each 1% of volume changes a by 0.41%, b by 0.21% and c by 0.38%.", "The r²SCAN gap changes by +28 meV when squeezed and by −27 meV when stretched, so dE/d ln V is −1.39 eV and dE/dP is 52.1 meV per GPa.", "The least direct gap changes by +34 meV when squeezed and by −40 meV when stretched, so its dE/d ln V is −1.86 eV and its dE/dP is 69.5 meV per GPa."]}, "run_times": {"this_property": ["r²SCAN relaxation in a fixed cell, 6 runs (28 atoms, 108 k-points): from 10 s (1 step) to 25 s (4 steps) on 16 vCPUs (AMD EPYC), summing to 1.7 min.", "r²SCAN single point with band energies, 3 runs (28 atoms, 24 k-points, bands at 48 k-points): 9 to 11 s each on 16 vCPUs (AMD EPYC), summing to 31 s.", "Together these used 35 vCPU-minutes."]}}